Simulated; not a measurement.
{"formula": "MoPt6Zn", "space_group": "P4/mmm", "property": "relaxed structure and formation energy", "method": {"name": "r²SCAN", "program": "our DFT code", "known_error": "On alloys and other crystals with few anions or none in our tests, it missed measured formation enthalpies by 0.05 eV per atom and volumes by 1.5% on average. Its competing phases and elements may have used any of our builds. Put on one zero, their energies agreed within 0.13 meV per atom in nine of ten, but about one magnetic run in fifty ended in another state."}, "notes": ["A learned potential took the relaxation's first steps, and DFT finished it. No distortion of lower symmetry was looked for, except any that an order of spins or orbitals brings, so the crystal may be unstable against one.", "The values with spin–orbit coupling rest on a further run, with no atom moved. All the others leave it out. In our tests on six compounds, our DFT code and VASP differed by 0.01 eV per atom on average in the coupling's effect on the formation energy.", "The hull is built from a list of measured and predicted phases of these elements, in the same method. Most of those were relaxed by a learned potential and then loosely by DFT, which in a few left the potential's cell as it was.", "In our tests the cohesive energies of 22 transition metals missed by 0.4 eV per atom on average, and a compound carries its elements' errors in proportion.", "The states at the Fermi level are averaged over about 0.1 eV.", "A label such as Pt1 counts that element's sites, in the structure's order.", "The formation energy is relative to bcc Mo, fcc Pt and hcp Zn."], "caution": "Some of these results are doubtful; see the notes after them.", "values": {"formation_energy_eV_per_atom": -0.361, "energy_above_hull_meV_per_atom": 0, "cohesive_energy_eV_per_atom": 5.51, "band_gap_eV": 0.0, "states_at_fermi_level_per_eV_per_atom": 0.51, "unenhanced_sommerfeld_coefficient_mJ_per_K2_per_mol_of_atoms": 1.2, "density_g_per_cm3": 18.42, "volume_Å3_per_atom": 15.01, "magnetic_order": "none", "formation_energy_with_spin_orbit_eV_per_atom": -0.344, "band_gap_with_spin_orbit_eV": 0.0, "states_at_fermi_level_with_spin_orbit_per_eV_per_atom": 0.49, "dimensions_of_bonding": 3, "is_polar": false, "nearest_neighbours_Å": {"Pt–Pt": 2.73, "Mo–Pt": 2.74, "Pt–Zn": 2.77}, "neighbours": {"Mo": "12 Pt (8 at 2.74 and 4 at 2.77 Å) [cuboctahedron]", "Pt1": "8 Pt at 2.77 Å, 2 Mo at 2.77 Å and 2 Zn at 2.77 Å [cuboctahedron]", "Pt2": "8 Pt (2 at 2.73, 4 at 2.77 and 2 at 2.82 Å), 2 Mo at 2.74 Å and 2 Zn at 2.79 Å [cuboctahedron]", "Zn": "12 Pt (4 at 2.77 and 8 at 2.79 Å) [cuboctahedron]"}, "shortest_distances_of_other_pairs_Å": {"Mo–Mo": 3.9, "Zn–Zn": 3.9, "Mo–Zn": 3.92}, "lowest_mixture_of_other_formulas": [{"formula": "MoPt9Zn2", "space_group": "P4/mmm", "share_of_atoms": 0.75, "formation_energy_eV_per_atom": -0.372, "structure_is_from": "Alexandria"}, {"formula": "MoPt4", "space_group": "I4/m", "share_of_atoms": 0.156, "formation_energy_eV_per_atom": -0.279, "structure_is_by_analogy": true}, {"formula": "MoPt2", "space_group": "Immm", "share_of_atoms": 0.094, "formation_energy_eV_per_atom": -0.387, "structure_is_from": "the Materials Project"}], "energy_above_that_mixture_meV_per_atom": -3}, "structure": {"cell": {"a": 5.549, "c": 3.9}, "sites": [["Mo", "1a", 0, 0, 0], ["Pt", "2f", 0, 0.5, 0], ["Pt", "4k", 0.2456, 0.2456, 0.5], ["Zn", "1c", 0.5, 0.5, 0]], "relaxed_in": "r²SCAN", "before_relaxation": {"source": "a guess, made by putting other elements into another crystal's structure, and relaxing or resizing it with learned potentials", "space_group": "P4/mmm", "cell": {"a": 5.54, "c": 3.918}, "sites": [["Mo", "1a", 0, 0, 0], ["Pt", "2f", 0, 0.5, 0], ["Pt", "4k", 0.2479, 0.2479, 0.5], ["Zn", "1c", 0.5, 0.5, 0]]}}, "notes_on_the_results": {"notes": ["Learned potentials relaxed some other structures of this formula and put them higher, and DFT didn't calculate them, so one may still be lower.", "The relaxed crystal is itself among the listed phases, one built by analogy with a form of UPt₆Zn.", "No lower state came from starting with parallel or opposed spins. The first, coarse run had moments, which died in the relaxation."]}, "run_times": {"relaxation_and_ground_state": ["The learned potential PET-MAD, first guess at the structure, which DFT may not use (8 atoms): 12 s on 4 vCPUs (AMD EPYC).", "Our DFT code, r²SCAN single point, 11 runs: from 6 s (8 atoms, 360 k-points, light settings) to 33 s (16 atoms, 180 k-points, spin-polarised, light settings) on 4 vCPUs (AMD EPYC), summing to 3.1 min.", "Our DFT code, r²SCAN single point (16 atoms, 180 k-points, spin-polarised, light settings): 18 s on 16 vCPUs (AMD EPYC).", "Our DFT code, r²SCAN relaxation, 2 runs (8 atoms, 300 k-points, spin-polarised, 5 steps): 15 to 16 s each on 16 vCPUs (AMD EPYC).", "Our DFT code, r²SCAN single point with band energies (8 atoms, 350 k-points, bands at 194 k-points): 21 s on 4 vCPUs (AMD EPYC).", "Our DFT code, r²SCAN single point with density of states (8 atoms, 250 k-points, 2,000-point k-mesh for the density of states): 24 s on 4 vCPUs (AMD EPYC).", "Our DFT code, r²SCAN+SOC single point with density of states (8 atoms, 250 k-points, 2,000-point k-mesh for the density of states): 22 s on 16 vCPUs (Intel Xeon).", "Together these used 35 vCPU-minutes."]}}